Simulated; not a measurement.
{"formula": "YIn", "space_group": "Pm-3m", "property": "optical response and colour of a metal", "method": {"name": "r²SCAN", "program": "dft", "known_error": "In our tests on 21 metals, its reflectance near 633 nm missed the measured one by 4 percentage points in the median, but by 19 to 28 in copper, TiN and AuAl₂, and in an earlier test by 38 in VN."}, "notes": ["The spectrum is that of independent particles, without local fields or spin–orbit coupling. The free electrons' damping isn't calculated, but taken as 0.1 eV. The transitions between bands are smeared by 0.1 eV, and their lifetimes, which would smooth peaks and dips, are left out.", "A reflectance is a flat surface's at normal incidence, and the colour is that of its mirror reflection in daylight. They and ε are means over polarisations. The film is free-standing and has that mean ε, and the sunlight is AM1.5G. The sphere is far smaller than the wavelength, and a value for a range is a mean over photon energy.", "The lowest plasmon is taken as the first energy at which ε₁ rises through zero with an ε₂ under 2, or under 5 if that zero is sharp. The strongest peak of energy loss can lie far higher. Over 8 eV ε₁ often grazes zero, so the plasmon can be many eV wide, and another zero could have counted. Its energy hasn't been tested against measurement.", "The remaining notes are on the crystal's structure and ground state.", "A real form can lie above another if it is made at high pressure or temperature. DFT can also misrank two forms, as r²SCAN puts rutile above anatase, and hcp Co above bcc."], "structure": {"cell": {"a": 3.754}, "sites": [["Y", "1a", 0, 0, 0], ["In", "1b", 0.5, 0.5, 0.5]], "relaxed_in": "r²SCAN", "starting_structure": "a measured one from the Crystallography Open Database"}, "values": {"unscreened_plasma_energy_of_free_electrons_eV": 3.77, "lowest_plasmon_eV": 12.48, "interband_onset_eV": null, "reflectance_percent": {"450 nm": 63, "550 nm": 60, "633 nm": 61, "650 nm": 61}, "permittivity_at_633_nm": {"ε1": -3.9, "ε2": 26}, "interband_ε2": {"0.5 eV": 9.9, "0.75 eV": 15, "1 eV": 38, "1.25 eV": 44, "1.5 eV": 34, "2 eV": 25, "3 eV": 11, "5 eV": 5.6}, "plasmonic_quality_−ε1/ε2_at_633_nm": 0.15, "colour_CIELAB": {"L*": 82, "a*": 0, "b*": -2, "C*": 2}, "sunlight_absorbed_by_an_opaque_piece_percent": 39, "daylight_through_a_10_nm_film_percent": 18, "absorption_of_a_small_sphere_in_water_um2_per_um3": {"400 to 700 nm": 14, "700 to 1350 nm": 3.6}, "mean_interband_ε2_from_800_to_2500_nm": 30}, "ground_state": {"method": "r²SCAN", "program": "dft", "energy_above_hull_meV_per_atom": 17, "magnetic_order": "none"}, "notes_on_the_results": {"notes": ["The mean ε₁ first rises through zero at 0.58 eV, but with an ε₂ of 19 that is too damped to count as a plasmon. The lowest zero that is sharp, or has little loss, is the plasmon at 12.48 eV.", "Up to 8 eV, the mean ε₂ of the transitions between bands has local peaks of 48 at 1.2 eV, 8.6 at 6.0 eV and 3.2 at 7.2 eV. It is already over 1 at 0.3 eV, the lowest energy that is looked at, so no onset is given. A clear window, in which it stays under 1 just above the plasmon, is looked for only where the plasmon lies under 5 eV.", "Between 0.5 and 5 eV, a small sphere of it in water absorbs with its most prominent peak at 4.43 eV, where its cross-section for each volume is 99 μm² per μm³ and ε is −2.6 + 4.6i. The sphere's plasmon needs ε₁ near −3.5 and a small ε₂.", "The remaining notes are on the crystal's structure and ground state.", "The crystal lies 17 meV per atom above another structure of this formula, one built by analogy with a form of YAl, in space group Cmcm."]}, "run_times": {"this_property": ["r²SCAN single point with independent-particle optics (2 atoms, 1,024 k-points, 21 empty bands): 11 s on 4 vCPUs (AMD EPYC)."]}}